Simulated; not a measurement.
{"formula": "C10H8N2O3S", "space_group": "P-1", "property": "refractive index and optical absorption", "method": {"name": "r²SCAN+rVV10 by independent particles, moved to HSE06's gap, without excitons, local fields, phonons or spin–orbit coupling", "program": "dft", "known_error": "In our tests on three crystals of molecules or rare-gas atoms the refractive index was 6 to 9% too high, partly because their relaxed cells are denser than the measured ones."}, "notes": ["Local fields, which are strong in a molecule or a molecular ion, would lower the index most along its bonds, and can halve the birefringence, though they hardly changed a carbonate's.", "The onsets rest on HSE06's gap, which is too narrow in such crystals, and leave out excitons, which lower a real edge and so take back much of that error, or reverse it. In our two tests, that gap lay 0.3 and 0.4 eV above the measured edge of absorption.", "Coordinates of k are in the reciprocal axes of the conventional cell.", "The remaining notes are on the crystal's structure and ground state.", "In a crystal of molecules, the gap in r²SCAN+rVV10 was typically 35 to 45% narrower than by G₀W₀ in our tests."], "structure": {"cell": {"a": 6.081, "b": 6.791, "c": 11.423, "alpha": 100.63, "beta": 99.64, "gamma": 96.6}, "sites": [["C", "2i", 0.0046, 0.2418, 0.0278], ["C", "2i", 0.1375, 0.7577, 0.8886], ["C", "2i", 0.2355, 0.81, 0.4441], ["C", "2i", 0.2855, 0.7499, 0.1257], ["C", "2i", 0.3516, 0.749, 0.2553], ["C", "2i", 0.3654, 0.7522, 0.9277], ["C", "2i", 0.4152, 0.3104, 0.5677], ["C", "2i", 0.4416, 0.7487, 0.0488], ["C", "2i", 0.427, 0.7503, 0.5011], ["C", "2i", 0.4531, 0.312, 0.6911], ["H", "2i", 0.0643, 0.8641, 0.2865], ["H", "2i", 0.1065, 0.8612, 0.4916], ["H", "2i", 0.1822, 0.2373, 0.0577], ["H", "2i", 0.2639, 0.3606, 0.5259], ["H", "2i", 0.3328, 0.3638, 0.745], ["H", "2i", 0.381, 0.2485, 0.9152], ["H", "2i", 0.48, 0.7535, 0.8642], ["H", "2i", 0.4522, 0.7525, 0.5972], ["O", "2i", 0.0797, 0.5853, 0.6623], ["O", "2i", 0.1346, 0.9533, 0.7135], ["O", "2i", 0.2184, 0.2372, 0.2673], ["N", "2i", 0.0654, 0.7538, 0.0878], ["N", "2i", 0.2045, 0.8092, 0.3256], ["S", "2i", 0.0222, 0.7636, 0.7357]], "relaxed_in": "r²SCAN+rVV10", "starting_structure": "a measured one from the Crystallography Open Database"}, "values": {"refractive_index_at_long_wavelengths": 1.86, "electronic_permittivity": 3.45, "refractive_index_at_589_nm": 1.93, "refractive_index_at_589_nm_by_polarisation": {"at 22° from b": 1.58, "at 13° from a": 1.93, "at 14° from c": 2.22}, "birefringence_at_long_wavelengths": 0.526, "birefringence_at_589_nm": 0.637, "abbe_number": 15, "onset_of_direct_absorption_at_1_per_μm_eV": 3.79, "onset_above_band_gap_eV": 0.04, "onset_of_direct_absorption_at_10_per_μm_eV": 3.94, "direct_absorption_at_589_nm_per_μm": 0, "efficiency_of_an_ideal_solar_cell_0.5_μm_thick_by_direct_absorption_percent": 0.3}, "ground_state": {"method": "r²SCAN+rVV10", "program": "dft", "energy_above_hull_meV_per_atom": 236, "magnetic_order": "none"}, "notes_on_the_results": {"notes": ["Every transition is moved up by 0.87 eV, which makes the least direct gap 3.79 eV, as in HSE06. The band gap in HSE06 is 3.76 eV, and without phonons nothing is absorbed between the two.", "The transition across r²SCAN+rVV10's least direct gap, at a point near k = (0.35, −0.38, 0.22), is weak: its Kane energy 2|p|²/m is 0.15 eV, as a mean over polarisations. The first transition at that point whose mean Kane energy is 1 eV or more lies 0.51 eV higher.", "Some polarisation reaches 1 per μm at 3.79 eV, and at 4.39 eV all of them do, a spread of 0.60 eV. The first polarisation lies along c and the last at 40° from a, 80° apart.", "Up to 11 eV, the mean ε₂, smoothed by 0.1 eV, has peaks of 5.8 at 4.3 eV, 2.1 at 5.1 eV and 3.6 at 6.4 eV.", "The remaining notes are on the crystal's structure and ground state.", "Its volume ends 6% smaller than in the measured structure from which it began. The calculation leaves out thermal and zero-point expansion."]}, "run_times": {"this_property": ["HSE06 single point with band energies (48 atoms, 24 k-points, bands at 6 k-points): 22 s on 32 vCPUs (AMD EPYC).", "r²SCAN+rVV10 single point with independent-particle optics (48 atoms, 40 k-points, 20-point k-mesh for the optics, 195 bands, k·p interpolation between the k-points): 30 s on 16 vCPUs (AMD EPYC).", "r²SCAN+rVV10 single point with independent-particle optics (48 atoms, 40 k-points, 1 k-point for the optics, 67 empty bands): 28 s on 16 vCPUs (AMD EPYC).", "Together these used 27 vCPU-minutes."]}}